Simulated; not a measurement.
{"formula": "TiPd9Sb2", "space_group": "P4/mmm", "property": "relaxed structure and formation energy", "method": {"name": "r²SCAN", "program": "dft", "known_error": "On alloys and other crystals with few anions or none in our tests, it missed measured formation enthalpies by 0.05 eV per atom and volumes by 1.5% on average. Its competing phases and elements may have used any of our builds. Put on one zero, their energies agreed within 0.13 meV per atom in nine of ten, but about one magnetic run in fifty ended in another state."}, "notes": ["A learned potential took the relaxation's first steps, and DFT finished it. No distortion of lower symmetry was looked for, except any that an order of spins or orbitals brings, so the crystal may be unstable against one.", "The values with spin–orbit coupling rest on a further run, with no atom moved. All the others leave it out.", "The hull is built from a list of measured and predicted phases of these elements, in the same method. Most of those were relaxed by a learned potential and then loosely by DFT, which in a few left the potential's cell as it was.", "In our tests the cohesive energies of 22 transition metals missed by 0.4 eV per atom on average, and a compound carries its elements' errors in proportion.", "The states at the Fermi level are averaged over about 0.1 eV.", "A label such as Pd1 counts that element's sites, in the structure's order.", "The formation energy is relative to ω-Ti (lower in r²SCAN than its usual form), fcc Pd (ferromagnetic in r²SCAN, unlike the real metal; the moments lower that metal by about 10 meV per Pd atom) and rhombohedral Sb.", "Our list of phases has no other structure of this formula, so none was compared."], "values": {"formation_energy_eV_per_atom": -0.456, "energy_above_hull_meV_per_atom": 49, "cohesive_energy_eV_per_atom": 4.35, "band_gap_eV": 0.0, "states_at_fermi_level_per_eV_per_atom": 0.6, "unenhanced_sommerfeld_coefficient_mJ_per_K2_per_mol_of_atoms": 1.42, "density_g_per_cm3": 10.97, "volume_Å3_per_atom": 15.75, "magnetic_order": "none", "formation_energy_with_spin_orbit_eV_per_atom": -0.451, "band_gap_with_spin_orbit_eV": 0.0, "states_at_fermi_level_with_spin_orbit_per_eV_per_atom": 0.58, "dimensions_of_bonding": 3, "is_polar": false, "nearest_neighbours_Å": {"Pd–Pd": 2.73, "Ti–Pd": 2.73, "Pd–Sb": 2.81}, "neighbours": {"Ti": "12 Pd (8 at 2.73 and 4 at 2.81 Å) [cuboctahedron]", "Pd1": "8 Pd at 2.73 Å and 4 Ti at 2.81 Å [cuboctahedron]", "Pd2": "8 Pd (4 at 2.81 and 4 at 2.85 Å) and 4 Sb at 2.83 Å [cuboctahedron]", "Pd3": "4 Sb at 2.81 Å and 8 Pd (4 at 2.85 and 4 at 2.86 Å) [cuboctahedron]", "Pd4": "2 Ti at 2.73 Å, 8 Pd (2 at 2.73, 4 at 2.81 and 2 at 2.86 Å) and 2 Sb at 2.88 Å [cuboctahedron]", "Sb": "12 Pd (4 at 2.81, 4 at 2.83 and 4 at 2.88 Å) [cuboctahedron]"}, "shortest_distances_of_other_pairs_Å": {"Ti–Sb": 3.95, "Ti–Ti": 3.98, "Sb–Sb": 3.98}, "lowest_mixture_of_other_formulas": [{"formula": "Pd20Sb7", "space_group": "R-3", "share_of_atoms": 0.643, "formation_energy_eV_per_atom": -0.439, "structure_is_from": "the Materials Project"}, {"formula": "TiPd3", "space_group": "P6_3/mmc", "share_of_atoms": 0.286, "formation_energy_eV_per_atom": -0.658, "structure_is_from": "the Materials Project"}, {"formula": "TiPd5", "space_group": "Cmmm", "share_of_atoms": 0.071, "formation_energy_eV_per_atom": -0.491, "structure_is_by_analogy": true}], "energy_above_that_mixture_meV_per_atom": 49}, "structure": {"cell": {"a": 3.979, "c": 11.937}, "sites": [["Ti", "1a", 0, 0, 0], ["Pd", "1c", 0.5, 0.5, 0], ["Pd", "2e", 0, 0.5, 0.5], ["Pd", "2h", 0.5, 0.5, 0.3294], ["Pd", "4i", 0, 0.5, 0.1569], ["Sb", "2g", 0, 0, 0.331]], "relaxed_in": "r²SCAN", "before_relaxation": {"source": "a calculated one from the Alexandria database", "space_group": "P4/mmm", "cell": {"a": 4.014, "c": 12.042}, "sites": [["Ti", "1a", 0, 0, 0], ["Pd", "1c", 0.5, 0.5, 0], ["Pd", "2e", 0, 0.5, 0.5], ["Pd", "2h", 0.5, 0.5, 0.3295], ["Pd", "4i", 0, 0.5, 0.1569], ["Sb", "2g", 0, 0, 0.3304]]}}, "notes_on_the_results": {"notes": ["No lower state came from starting with parallel or opposed spins."]}, "run_times": {"relaxation_and_ground_state": ["The learned potential PET-MAD, first guess at the structure, which DFT may not use (12 atoms): 10 s on 4 vCPUs (Intel Xeon).", "r²SCAN single point, 9 runs (12 atoms): from 10 s (196 k-points, light settings) to 54 s (486 k-points) on 4 vCPUs (Intel Xeon), summing to 4.0 min.", "r²SCAN single point, 3 runs (24 atoms, spin-polarised, light settings): from 8 s (98 k-points) to 16 s (100 k-points) on 16 vCPUs (AMD EPYC), summing to 36 s.", "r²SCAN relaxation (12 atoms, 196 k-points, 5 steps): 9 s on 16 vCPUs (AMD EPYC).", "r²SCAN single point with band energies (12 atoms, 256 k-points, bands at 126 k-points): 13 s on 16 vCPUs (AMD EPYC).", "r²SCAN single point with density of states (12 atoms, 150 k-points, 1,200-point k-mesh for the density of states): 7 s on 16 vCPUs (AMD EPYC).", "r²SCAN+SOC single point with density of states (12 atoms, 150 k-points, 1,200-point k-mesh for the density of states): 37 s on 16 vCPUs (AMD EPYC).", "Together these used 44 vCPU-minutes."]}}